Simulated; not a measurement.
{"formula": "YRhZnSi2", "space_group": "I-4m2", "property": "optical response and colour of a metal", "method": {"name": "r²SCAN", "program": "dft", "known_error": "In our tests on 21 metals, its reflectance near 633 nm missed the measured one by 4 percentage points in the median, but by 19 to 28 in copper, TiN and AuAl₂, and in an earlier test by 38 in VN."}, "notes": ["The spectrum is that of independent particles, without local fields or spin–orbit coupling. The free electrons' damping isn't calculated, but taken as 0.1 eV. The transitions between bands are smeared by 0.1 eV, and their lifetimes, which would smooth peaks and dips, are left out.", "A reflectance is a flat surface's at normal incidence, and the colour is that of its mirror reflection in daylight. They and ε are means over polarisations. The film is free-standing and has that mean ε, and the sunlight is AM1.5G. The sphere is far smaller than the wavelength, and a value for a range is a mean over photon energy. The dip is the lowest clear local minimum from 390 to 750 nm, and its place is only rough.", "The lowest plasmon is taken as the first energy at which ε₁ rises through zero with an ε₂ under 2, or under 5 if that zero is sharp. The strongest peak of energy loss can lie far higher. Over 8 eV ε₁ often grazes zero, so the plasmon can be many eV wide, and another zero could have counted. Its energy hasn't been tested against measurement."], "values": {"unscreened_plasma_energy_of_free_electrons_eV": 4.27, "least_unscreened_plasma_energy_over_polarisations_eV": 4.0, "polarisation_of_plasmon_and_onset": "along c", "lowest_plasmon_eV": 16.13, "interband_onset_eV": null, "reflectance_percent": {"450 nm": 43, "550 nm": 48, "633 nm": 47, "650 nm": 46}, "permittivity_at_633_nm": {"ε1": 4.0, "ε2": 17}, "dip_in_reflectance": {"wavelength_nm": 670, "reflectance_percent": 45}, "interband_ε2": {"0.5 eV": 29, "0.75 eV": 32, "1 eV": 39, "1.25 eV": 24, "1.5 eV": 20, "2 eV": 17, "3 eV": 13, "5 eV": 8.5}, "colour_CIELAB": {"L*": 74, "a*": 0, "b*": 5, "C*": 5}, "sunlight_absorbed_by_an_opaque_piece_percent": 46, "daylight_through_a_10_nm_film_percent": 29, "width_of_hyperbolic_range_eV": 0.0, "absorption_of_a_small_sphere_in_water_um2_per_um3": {"400 to 700 nm": 16, "700 to 1350 nm": 6.5}, "mean_interband_ε2_from_800_to_2500_nm": 30}, "structure": {"cell": {"a": 3.974, "c": 10.384}, "sites": [["Y", "2a", 0, 0, 0], ["Rh", "2c", 0, 0.5, 0.25], ["Zn", "2d", 0, 0.5, 0.75], ["Si", "4e", 0, 0, 0.3867]], "relaxed_in": "r²SCAN", "starting_structure": "a calculated one from the Alexandria database"}, "ground_state": {"method": "r²SCAN", "program": "dft", "energy_above_hull_meV_per_atom": 13, "magnetic_order": "none"}, "notes_on_the_results": {"notes": ["The free electrons' plasma energy is 4.27 eV (4.0 across c and 4.8 along c). The plasmon is given for light polarised along c, where the crystal conducts best. That polarisation's ε₁ first rises through zero at 1.78 eV, but with an ε₂ of 11 that is too damped to count as a plasmon. The lowest zero that is sharp, or has little loss, is the plasmon at 16.13 eV.", "Up to 8 eV, the mean ε₂ of the transitions between bands has local peaks of 40 at 0.9 eV and 10 at 6.0 eV. For light polarised along c, the ε₂ of the transitions between bands is already over 1 at 0.3 eV, the lowest energy that is looked at, so no onset is given. A clear window, in which it stays under 1 just above the plasmon, is looked for only where the plasmon lies under 5 eV.", "At 633 nm, depending on the polarisation, it reflects 48% across c and 45% along c, a contrast of 3 points.", "Between 0.5 and 5 eV, a small sphere of it in water absorbs with its most prominent peak at 1.76 eV, where its cross-section for each volume is 13 μm² per μm³ and ε is −0.84 + 11i for the polarisation that absorbs most. By 5 eV that cross-section has risen further, to 50. The sphere's plasmon needs ε₁ near −3.5 and a small ε₂.", "From 0.67 eV to 0.96 eV, ε₁ is negative for one polarisation and positive for another, and that is the widest of several such stretches. But to count as hyperbolic it has to be larger in size than ε₂ in both, and no such range is 0.05 eV wide. Within that stretch it comes nearest at 0.82 eV, where ε is 9.2 + 39i across c and −9.4 + 37i along c."]}, "run_times": {"this_property": ["r²SCAN single point with independent-particle optics (5 atoms, 864 k-points, 61 bands, k·p interpolation between the k-points): 44 s on 4 vCPUs (AMD EPYC)."]}}